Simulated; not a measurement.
{"formula": "ZnIn2Se2S2", "space_group": "P1", "property": "point defect", "of": {"defect": "Mg on In's site", "site": ["In", "1a", 0.5019, 0.4864, 0.0034]}, "method": {"name": "r²SCAN+rVV10 supercell at one k-point, searched from several starting structures in PBEsol, corrected for its size, and set against HSE06's band edges", "program": "VASP 6.6.1, with our DFT code for the band edges and the permittivity, and pydefect 0.10.1 for the correction", "known_error": "Twenty-four acceptors' levels were 0.26 eV from measured ones on average, and mostly too deep, and localised holes were up to 0.8 eV too deep; formation energies were 0.5 eV off for Schottky and Frenkel pairs, nearly all in halides, and a like calculation of neutral oxygen vacancies was 0.8 eV off."}, "notes": ["Charges from +1 to −1 were calculated, in a supercell of 49 atoms whose images lie 10.5 Å apart. There, at one mean-value k-point, away from Γ, VASP relaxed eleven defect structures with PBEsol, and then, with r²SCAN+rVV10, the best at each charge that the defect held. A relaxation stops, often at its first step in the second functional, once it is predicted to gain under 4 meV more in the first or 8 meV in the second, and that gain is counted. One that runs out of steps may have up to 50 meV left. The size correction (after Kumagai and Oba) uses a static permittivity of 9.3 to 10.2 by axis. Of two sites it is on the one that is lowest at a charge of −1, by 0.01 eV in PBEsol. Its other charges were started only there, and on another site its levels may differ.", "Only the nearest neighbours are listed, so longer bonds may be left out.", "The remaining notes are on the crystal's structure and ground state.", "The gap in r²SCAN+rVV10 is typically 20 to 30% too narrow, by our tests."], "caution": "Some of these results are doubtful; see the notes after them.", "values": {"host_band_gap_eV": 2.18, "stable_charges": [0, -1], "further_charges_may_be_stable": true, "transition_levels": [{"charges": "0/-1", "above_valence_band_eV": 0.45, "below_conduction_band_eV": 1.73, "kind": "hole localised at the defect"}], "formation_energy_with_fermi_level_at_valence_band_top_eV": {"+1": 2.15, "0": 1.47, "-1": 1.93}, "formation_energy_with_fermi_level_in_mid_gap_eV": 0.83, "growth_for_these_energies": {"favours_the_defect": "most", "chemical_potentials_from_elements_at_0_K_eV": {"Mg": -3.29, "In": -1.7}, "in_equilibrium_with": ["the phases into which the crystal would decompose, in its place", "elemental Se", "solid ZnIn₂S₄ from the Materials Project", "solid ZnIn₂Se₄ from the Materials Project", "solid ZnS from the Materials Project", "solid MgIn₂S₄ from the Materials Project"]}, "unpaired_electrons": {"0": 1, "-1": 0}, "capture_of_a_carrier": {"charge_before": 0, "captures": "electron", "zero_phonon_line_eV": 1.73, "relaxation_energy_eV": 0.48, "mean_phonon_energy_meV": 21, "huang_rhys_factor": 22.3, "classical_barrier_to_nonradiative_capture_eV": 0.81, "emission_peak_if_radiative_eV": 1.25, "emission_width_at_300_K_eV": 0.38}}, "structure": {"cell": {"a": 5.554, "b": 5.603, "c": 6.878, "alpha": 113.34, "beta": 113.83, "gamma": 89.97}, "sites": [["Zn", "1a", 0, 0, 0], ["In", "1a", 0.5019, 0.4864, 0.0034], ["In", "1a", 0.7421, 0.2404, 0.5018], ["Se", "1a", 0.1322, 0.6447, 0.7328], ["Se", "1a", 0.9236, 0.8591, 0.2698], ["S", "1a", 0.3499, 0.3689, 0.2528], ["S", "1a", 0.6189, 0.0925, 0.7507]], "relaxed_in": "r²SCAN+rVV10", "starting_structure": "a calculated one from the Open Quantum Materials Database"}, "ground_state": {"method": "r²SCAN+rVV10", "program": "our DFT code", "energy_above_hull_meV_per_atom": 18, "magnetic_order": "none"}, "notes_on_the_results": {"notes": ["Aligned by the mean electrostatic potential, HSE06's valence-band top lies 0.31 eV below r²SCAN+rVV10's, and its conduction-band bottom 0.21 eV above r²SCAN+rVV10's, whose gap is 1.67 eV with the supercell's settings. Unless it is said below, a deep level stays put while those edges move, so its depth changes by that edge's shift.", "At the level (0/−1) the hole is localised on a single Se (one with 1 In, 1 Mg and 1 Zn neighbours). Its energy is taken from the orbital that it empties, in the distorted cell with that orbital filled, since r²SCAN would spread it out, and moves with the valence-band top from r²SCAN to HSE06. It isn't known whether the defect can turn positive, since no starting structure put a second hole into the first one's distortion.", "At a charge of −1, it has 2 S at 2.42 Å and 2 Se at 2.56 Å, where In had 2 S at 2.48 Å and 2 Se at 2.59 Å. At a charge of 0 the defect has the localised hole. 64% of its orbital is on one Se, with 7% on another Se nearby. The first Se's bond to Zn, of 2.42 Å, lengthens by 0.08 Å, its bond to In, of 2.55 Å, lengthens by 0.08 Å, and its bond to Mg, of 2.56 Å, lengthens by 0.08 Å. The Se moves 0.32 Å relative to those neighbours.", "At a charge of +1 it or the atoms near it can rearrange, but the best such structure that was found misses being stable by 0.68 eV where it comes nearest: it has 2 S at 2.44 to 2.51 Å and 2 Se at 2.47 Å, where In had 2 S at 2.48 Å and 2 Se at 2.59 Å, and lies 0.5 Å off the site, and 2 S atoms have moved 1.0 to 1.1 Å off their sites, and two S have formed a bond of 2.11 Å.", "These energies put the crystal 18 meV per atom above its competing phases of other formulas, which is within the functional's error, so it is taken as level with them, which narrows the chemical potentials' range or fixes them.", "At a charge of 0 the defect can capture an electron from the conduction-band bottom, which frees 1.73 eV. The atoms then move, by 4.5 amu^½ Å in mass-weighted distance, and give 0.48 eV to phonons, so the emission peaks at 1.25 eV. Of that relaxation, 0.11 eV is the correction for the cell's size, mostly for the ions' polarisation beyond it. The motion and its forces are only those within the cell. By the forces that set off that motion, the phonons' mean energy is 21 meV, and so the Huang–Rhys factor is 22. That makes the band 0.24 eV wide at half its height in the cold, and 0.38 eV at 300 K. The two states' parabolas cross 0.81 eV up, which is the classical barrier to capture without light. Any error in HSE06's gap passes into these energies. Stiff modes rule the phonons' mean energy, so the Huang–Rhys factor is a lower bound. In our tests in GaN, this method's emission peaks were 0.15 to 0.9 eV too low.", "With the Fermi level less than 0.26 eV below the conduction-band bottom its energy is below zero, so it would form until it had pushed the Fermi level back."]}, "run_times": {"this_property": ["Our DFT code, r²SCAN single point (7 atoms, 4×4×4 k-mesh): 13 s on 4 vCPUs (AMD EPYC).", "Our DFT code, r²SCAN single point (7 atoms, 294 k-points): 16 s on 16 vCPUs (AMD EPYC).", "Our DFT code, r²SCAN single point with band energies (7 atoms, 4×4×4 k-mesh, bands at 202 k-points): 14 s on 16 vCPUs (AMD EPYC).", "Our DFT code, r²SCAN single point with band energies (7 atoms, 4×4×4 k-mesh, bands at 7 k-points): 12 s on 4 vCPUs (AMD EPYC).", "Our DFT code, HSE06 single point (7 atoms, 4×4×4 k-mesh): 50 s on 16 vCPUs (AMD EPYC).", "Our DFT code, r²SCAN single point with band energies (7 atoms, 150 k-points, bands at 4 k-points): 27 s on 4 vCPUs (Intel Xeon).", "Our DFT code, r²SCAN DFPT Γ-point phonons, permittivity and Born charges with their ground state (7 atoms, 96 k-points, 294-point k-mesh for the density and further k-points of its own for the field's response): 85 s on 16 vCPUs (AMD EPYC).", "pydefect, finite-size charge corrections, 17 runs: 2 to 4 s each on 4 vCPUs, summing to 42 s.", "Its runs, timed or not, include those on the perfect crystal, and any on an element, but not those behind its hull of competing phases."]}}